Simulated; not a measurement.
{"formula": "SrAu4Al4", "space_group": "I4/m", "property": "plasma frequency and Fermi velocity", "method": {"name": "r²SCAN", "program": "The DFT code and BoltzTraP2 26.3.1", "known_error": "In our tests on 28 metals, its plasma frequencies missed the measured ones by 13% in the median and were mostly too high, most of all in the magnets Fe and FeSn, at 1.7 and 2.6 times the measured."}, "notes": ["BoltzTraP2 interpolated the bands from 4122 irreducible k-points. The sums over the Fermi surface are at 300 K, without spin–orbit coupling. The plasma frequency is Drude's, unscreened. All electrons are taken to have one mean free path λ, which isn't calculated. Correlations that make electrons heavier are left out."], "structure": {"cell": {"a": 8.818, "c": 4.788}, "sites": [["Sr", "2a", 0, 0, 0], ["Au", "8h", 0.1902, 0.3256, 0], ["Al", "8h", 0.1119, 0.6085, 0]], "relaxed_in": "r²SCAN", "starting_structure": "a calculated one from the Alexandria database"}, "values": {"plasma_frequency_eV": 3.28, "rms_fermi_velocity_1e5_m_per_s": 6.55, "resistivity_times_mean_free_path_1e-16_ohm_m2": 32.4, "lowest_plasma_frequency_eV": 3.16, "highest_plasma_frequency_eV": 3.5, "resistivity_times_mean_free_path_along_best_axis_1e-16_ohm_m2": 30.4, "resistivity_times_mean_free_path_along_worst_axis_1e-16_ohm_m2": 33.5}, "ground_state": {"method": "r²SCAN", "program": "dft", "energy_above_hull_meV_per_atom": 17, "magnetic_order": "none"}, "notes_on_the_results": {"notes": ["The plasma frequency is 3.16 eV in the ab plane and 3.50 along c, with a root mean square of 3.28. On their own k-mesh, these sums have 0.20 states per eV and atom at the Fermi level.", "The resistivity times λ is 33.5 × 10⁻¹⁶ Ω m² in the ab plane and 30.4 along c, with a harmonic mean of 32.4."]}, "run_times": {"this_property": ["r²SCAN single point with band energies (9 atoms, 256 k-points, bands at 60 k-points): 22 s on 4 vCPUs (AMD EPYC).", "r²SCAN single point with band energies, 10 runs (9 atoms, 256 k-points): from 9 s (bands at 168 k-points) to 35 s (bands at 1,374 k-points) on 16 vCPUs (AMD EPYC), summing to 2.8 min.", "BoltzTraP2, band interpolation and Boltzmann transport, 4 runs (9 atoms, 5 bands): from 7 s (414 irreducible k-points) to 13 s (1,272 irreducible k-points) on 4 vCPUs (AMD EPYC), summing to 38 s.", "BoltzTraP2, band interpolation and Boltzmann transport (9 atoms, 5 bands, 4,122 irreducible k-points): 51 s on 32 vCPUs (AMD EPYC).", "Together these used 75 vCPU-minutes."]}}